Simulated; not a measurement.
{"material": "amorphous Hf₈₅Al₁₅ oxynitride with 22% N", "nominal_atomic_percent": {"Al": 5.49, "Hf": 31.09, "N": 13.95, "O": 49.47}, "how_its_cells_were_made": "The learned potential PET-MAD-S 1.6 cooled 6 melts of about 99 atoms (starting temperature 4200 to 4500 K) at 92 to 300 K/ps, with its pressure corrected to DFT's, to 45% of their starting temperature, and then to 300 K in a few ps. VASP, in r²SCAN+rVV10 without spin, then relaxed each glass's atoms and volume at 0 K. Springs kept the hot anions from pairing. So fast a quench leaves more disorder than a real glass has, and the composition may really crystallise or unmix.", "cells": 6, "density": {"method": "The volume that VASP's r²SCAN+rVV10 gave after the learned potential's quench.", "known_error": "It was 4% from the measured density (root mean square) in 45 oxide glasses and dense films.", "g_per_cm3": 9.01}, "thermal_conductivity": {"method": "Calculated by the harmonic theory of Allen and Feldman, in r²SCAN+rVV10 without spin, by our plane-wave PAW DFT code. That relaxed each cell's atoms again at its volume, to 0.003 eV/Å, and found its force constants by perturbation theory, at 500 eV and Γ. They were interpolated to 4×4×4 wavevectors, with the long-ranged forces of the Born charges. A mode's diffusivity sums its couplings to the others by the heat flux, and we gave that sum's delta function a Gaussian's standard deviation of 1.2 to 1.3 meV, which is four spacings of the lower half of the modes. The modes have Bose–Einstein statistics, and the structure is frozen at every temperature. Anharmonicity, the long free paths of sound waves, any electrons' heat and a film's interfaces are left out.", "known_error": "It usually reads low, and it failed its check on films. For about 55 bulk oxide glasses at room temperature, it gave a median 0.8 of the measured value, and 0.65 to 1.1 for eight in ten. About a quarter of those were measured as diffusivities, which we multiplied by our own heat capacities. For 19 oxide and nitride films the median was 0.8 too, but that range was 0.5 to 1.6, and it predicted the changes between one laboratory's films no better than assuming none. In–Zn and In–Ga–Zn oxides read 0.45 to 0.75, and no oxide of Hf or Zr could be checked. Other temperatures are nearly unchecked, and the cold values can be much lower still, as Si₃N₄'s was at 100 K.", "numerical_tests": "In tests on three to fourteen oxide cells each, other k-points, a higher cutoff or HSE06 moved the value at 300 K by under 2%. Twice the atoms moved Al₂O₃'s by 2%, and SiO₂'s by −1 ± 8%. VASP's force constants, with our own sum, agreed within 3% in two cells.", "at_300_k_w_per_m_k": 0.815, "its_standard_error_over_the_cells": 0.01, "by_cell_at_300_k_w_per_m_k": {"1": 0.826, "2": 0.803, "3": 0.788, "4": 0.815, "5": 0.787, "6": 0.87}, "thermal_diffusivity_at_300_k_mm2_per_s": 0.326, "by_temperature_w_per_m_k": {"100 K": 0.391, "150 K": 0.541, "200 K": 0.66, "250 K": 0.749, "300 K": 0.815, "400 K": 0.898, "500 K": 0.946, "600 K": 0.974}}, "minimum_thermal_conductivity": {"method": "Cahill and Pohl's formula, for comparison, with the speeds of sound from Voigt's averages of VASP's r²SCAN+rVV10 elastic constants. For those a learned potential proposed how the ions follow a strain.", "known_error": "For about 75 oxides and nitrides, the value at 300 K was a median 1.0 times the measured one, and 0.7 to 1.6 for eight in ten. Such cells' Young's moduli average about a fifth under the measured ones, so the speeds are probably a tenth low.", "longitudinal_and_transverse_speeds_km_per_s": [4.97, 2.61], "at_300_k_w_per_m_k": 0.95, "at_high_temperature_w_per_m_k": 1.1}, "thermodynamics": {"method": "Our harmonic sums over the same r²SCAN+rVV10 modes of our DFT code, at constant volume.", "known_error": "They weren't checked against measurements. They leave out anharmonicity, expansion, the glass transition and the configurational entropy.", "heat_capacity_j_per_g_k": {"100 K": 0.116, "150 K": 0.171, "200 K": 0.217, "250 K": 0.251, "300 K": 0.277, "400 K": 0.311, "500 K": 0.33, "600 K": 0.342}, "vibrational_entropy_at_300_k_j_per_k_and_mole_of_atoms": 19.7, "zero_point_energy_mev_per_atom": 70.6}, "vibrations": {"method": "Our sums over the same harmonic r²SCAN+rVV10 modes and Allen–Feldman diffusivities of our DFT code, with the cells pooled. A participation ratio is 1 where all atoms share a mode's energy equally.", "known_error": "They weren't checked against measurements. In four cells of various glasses, VASP's wavenumbers agreed within about 5 cm⁻¹ (root mean square). So small a cell describes the lowest band poorly, and overstates a localised mode's participation ratio.", "columns": ["per cent of the modes", "their mean diffusivity in mm²/s", "per cent of the conductivity at 300 K", "their mean participation ratio at Γ", "per cent of the infrared intensity at Γ, by the Born charges of every cell"], "by_wavenumber_per_cm": {"0 to 100": [9.8, 0.516, 20.7, 0.22, 0.9], "100 to 200": [19.0, 0.346, 26.1, 0.27, 4.0], "200 to 300": [13.8, 0.242, 12.3, 0.33, 15.2], "300 to 400": [12.6, 0.299, 12.3, 0.32, 25.2], "400 to 500": [13.5, 0.31, 11.9, 0.32, 22.7], "500 to 600": [12.3, 0.296, 8.8, 0.3, 16.1], "600 to 700": [8.3, 0.294, 4.7, 0.28, 7.9], "700 to 800": [7.1, 0.251, 2.8, 0.21, 4.7], "800 to 900": [3.1, 0.116, 0.5, 0.08, 2.4], "900 to 1000": [0.6, 0.026, 0.0, 0.02, 0.7], "1000 to 1100": [0.1, 0.034, 0.0, 0.03, 0.2]}}, "dielectric_response": {"method": "Perturbation theory in r²SCAN+rVV10 by our DFT code, on a shifted 2×2×2 mesh, with the ions' part from the harmonic modes at Γ. One soft mode can dominate that part in a cell, so these are medians over every cell.", "known_error": "These weren't themselves checked against measurements. In 356 oxide cells both constants were a median 2% above those of a method in VASP, whose static constant erred by about 25% against measured oxides. That one was 1.6 to 1.8 times too high for five of nine films with much La or Zr, and only 0.4 to 0.6 of the four highest measured constants, those of Nb₂O₅, SrTa₂O₆, LaLuO₃ and a bismuth borate.", "electronic_dielectric_constant": 4.87, "static_dielectric_constant": 21.6, "mean_born_charges_e": {"Al": 2.98, "Hf": 4.87, "N": -3.07, "O": -2.52}}, "notes_on_the_results": {"remarks": ["1 of the 6 melts showed Bragg peaks at first, and ended amorphous only when cooled again, faster."]}, "run_times": ["r²SCAN+rVV10 relaxation, perturbation theory with a field and Allen–Feldman sums in our DFT code, 6 runs (96 to 101 atoms): 702 to 886 s each on 16 vCPUs (AMD EPYC)."]}